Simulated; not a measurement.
{"formula": "Ag2In2SeS3", "space_group": "C2", "property": "band gap under pressure", "method": {"name": "r²SCAN+rVV10, from cells of slightly less and more volume with the shape and atoms relaxed, at 0 K", "program": "dft", "known_error": "In our tests of r²SCAN on nine mostly stiff crystals without moments, the gap's dE/d ln V was on average 1.0 eV from the measured one and its dE/dP 7 meV per GPa, though a soft crystal's error per GPa can be many times that."}, "notes": ["The remaining notes are on the crystal's structure and ground state.", "r²SCAN+rVV10 puts Cu's and Ag's filled d levels too high, so such a compound's gap is typically 0.6 to 1.1 eV too narrow, and can close."], "structure": {"cell": {"a": 12.831, "b": 5.874, "c": 5.975, "beta": 117.36}, "sites": [["Ag", "4c", 0.1349, 0, 0.865], ["In", "4c", 0.1249, 0.4865, 0.3767], ["Se", "2a", 0, 0.746, 0], ["S", "2b", 0, 0.2497, 0.5], ["S", "4c", 0.2479, 0.2333, 0.2634]], "relaxed_in": "r²SCAN+rVV10", "starting_structure": "a calculated one from the Open Quantum Materials Database"}, "values": {"gap_slope_with_pressure_meV_per_GPa": 23.9, "gap_slope_with_log_volume_eV": -1.39, "least_direct_gap_slope_with_log_volume_eV": -1.39, "hydrostatic_bulk_modulus_GPa": 58.2}, "ground_state": {"method": "r²SCAN+rVV10", "program": "dft", "energy_above_hull_meV_per_atom": 7, "band_gap_eV": 0.7, "magnetic_order": "none"}, "notes_on_the_results": {"notes": ["With 2% less and more volume (steps of 0.02 in ln V), and the shape and atoms relaxed, the pressure changes by +1.20 and −1.13 GPa, which is a bulk modulus of 58.2 GPa. Each 1% of volume changes a by 0.32%, b by 0.38% and c by 0.25%, and the angles too.", "The r²SCAN+rVV10 gap changes by +31 meV when squeezed and by −25 meV when stretched, so dE/d ln V is −1.39 eV and dE/dP is 23.9 meV per GPa.", "The gap stays direct, so the least direct gap has nearly the same slope."]}, "run_times": {"this_property": ["r²SCAN+rVV10 relaxation in a fixed cell, 9 runs (8 atoms, 200 k-points): from 20 s (2 steps) to 60 s (5 steps) on 16 vCPUs (AMD EPYC), summing to 6.4 min.", "r²SCAN+rVV10 single point with band energies, 3 runs (8 atoms, bands at 48 k-points): from 23 s (128 k-points) to 25 s (120 k-points) on 4 vCPUs (AMD EPYC), summing to 71 s.", "Together these used 1.8 vCPU-hours."]}}